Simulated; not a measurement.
{"property": "formation energy and charge levels of a defect in a 2D semiconductor or insulator", "host": "monolayer SnS₂ (1T)", "formula": "SnS2", "defect": "P on a site of S beside a vacancy on a site of S across the layer", "symbol": "P_S–v_S(across)", "series": ["Atoms on a site of S, beside a vacancy on a site of S across the layer, in monolayer SnS₂, with what is put in changing", "Monolayers with P on the site of an anion beside a vacancy on the site of an anion across the layer, with the host changing"], "method": "Plane-wave PAW DFT in our DFT code, on a free-standing monolayer that repeats only in its plane, with no symmetry and no vibrations. r²SCAN+rVV10 made 58 rough relaxations in a cell of 36 sites at one k-point, from different sites, remade bonds, random moves and net spins, and from the lowest neutral shapes among 120 relaxations in a learned potential. The search had no starts from the learned potential PET-MAD. In 3,051 other cases its starts gave a neutral form over 0.1 eV (4% of a typical gap) below the other first starts' in 1.0%, and such a form of another defect in 2.4%. That test covered only neutral states. r²SCAN+rVV10 relaxed the lowest few at each charge in the main cell of 108 sites at Γ, and HSE06, which has no dispersion here, relaxed the lowest few of those, and each charge's shape at the next. r²SCAN+rVV10 also tried HSE06's lowest. rev-vdW-DF2 relaxed only r²SCAN+rVV10's lowest, or failing that HSE06's. Each of these three functionals has its own lattice, which is held. Forces were brought under 0.025 eV/Å. The charges from −2 to +2 were tried. The screened hybrid is a single point on HSE06's structure. It is r²SCAN with a share of exact exchange that follows the sheet's calculated screening, from 13% at short range to 100% at long range. Spin–orbit coupling is only in the values that name it, which are single points with any moment along the normal. Each listed charge's lowest state in the main cell was tested by our DFT code's search for lower electronic states. A charged cell is corrected to a lone defect by our own form of the dielectric-slab correction (after Komsa and others, Phys. Rev. X 4, 031044), with r²SCAN+rVV10's static polarisabilities and the far atoms' potentials.", "lab_check_and_known_error": "This kind missed its lab check for levels, sites and ionisation energies, and passed it for the type of doping. The levels were measured by tunnelling in Mo and W dichalcogenides on substrates, while these sheets are free, and are themselves uncertain by 0.1 to 0.35 eV. With spin–orbit shifts added, HSE06's one-electron levels missed 21 measured depths by 0.30 eV on average (14% of the gap, against a mark of 10%), mostly by being shallower, and ordered 87% of clearly different pairs rightly. Its charge transition levels missed 12 by 0.29 eV (15%), the screened hybrid's by 0.27 (14%), and both ordered only 55% rightly. HSE06 had the measured type of doping in 24 of 26 cases, and the site, shape or spin in 10 of 14, some of them measured on thicker crystals, and two hosts' ionisation energies missed by 3% on average. Before doubtful measurements were set aside those were 25 of 29, 10 of 15 and, for three hosts, 6%. No formation energy was checked against a measurement. In r²SCAN+rVV10, and mostly in Mo and W dichalcogenides, a cell about twice as large moved formation energies and levels by 0.02 eV on average (under 1% of the mean energy or gap), though a shallow carrier's can move by 0.2. In that functional VASP repeated 49 formation energies to 0.02 eV on average (0.7% of their mean size), and 99 levels to under 0.01 eV (0.3% of the gap). In 59 cases from across this kind, a search with three times the starts found an HSE06 state that was over 0.1 eV lower (4% of a typical gap) at 10 of 195 charges, by up to 0.85 eV, though at none in a Mo or W dichalcogenide.", "definitions": "A defect counts as named while its guests stay near their sites and no other atom leaves its own by most of a bond. Other defects of the same atoms, such as swaps, weren't searched in full. Charge transition levels are thermodynamic, between the lowest shapes and spins found at each charge, and include the weakly screened energy of charging a sheet in vacuum. Of the band gaps, only the screened hybrid's and G₀W₀'s have that energy too, so a level just beyond another method's edge (a negative depth) can be inside a free sheet's gap. The screened hybrid's depths can be a few tenths of an eV too large, as its gap is mostly wider than G₀W₀'s and lacks spin–orbit coupling. A substrate or a dielectric would narrow the gap, and make donors and acceptors shallower. A carrier spreads over the cell if its mean weight on the outer half of the atoms is over 60% of that on all. A charge that is only such a carrier isn't counted, and a method that doesn't hold a charge has no value for its levels. A defect that is positive at mid-gap acts as a donor, and one that is negative as an acceptor, while a neutral one may still be a deep trap. There two charges are given where a level lies within 0.1 eV, and a neutral defect's spread carrier counts as given up. The screening length is 2π times the in-plane polarisability. One-electron levels are Kohn–Sham eigenvalues above that method's valence band, aligned by the far atoms with no charge correction. They're among the ten bands on either side of the last filled one, less those that spread over the cell. Without spin or spin–orbit coupling each holds two electrons. HSE06's solid reservoirs have r²SCAN+rVV10's cells, which are scaled to its own minimum unless they hold layers, chains or molecules. In a limit that is rich in one of the host's elements, the monolayer sets the other's, and no further compound is considered. A method in which the monolayer is unstable against its elements has no such limits. Heights count from the bent sheet, and nearest atoms are in Å from the defect's middle, with z along the normal. Moments are Hirshfeld's. A small v is a vacancy.", "notes": ["At the charge -2, r²SCAN+rVV10 didn't hold a further electron at the defect.", "In the screened hybrid the charge +2 isn't listed as stable, since it's the lowest only at Fermi levels where the perfect sheet itself traps carriers, or within 0.05 eV of those."], "host_values": {"lattice_constants_Å": {"HSE06": [3.66], "r²SCAN+rVV10": [3.655], "rev-vdW-DF2": [3.683]}, "bonds_in_HSE06_Å": {"Sn–S": [2.56]}, "band_gap_eV": {"HSE06": 2.52, "screened hybrid": 3.58, "r²SCAN+rVV10": 1.95, "rev-vdW-DF2": 1.48, "r²SCAN+rVV10 with spin–orbit coupling": 1.96, "G₀W₀ from r²SCAN, on HSE06's structure": 3.38}, "valence_band_from_the_vacuum_eV": {"HSE06": -7.44, "screened hybrid": -8.03, "r²SCAN+rVV10": -7.11, "rev-vdW-DF2": -6.95, "r²SCAN+rVV10 with spin–orbit coupling": -7.11}, "static_screening_length_in_r²SCAN+rVV10_Å": 46.2, "carriers_trapped_by_the_perfect_sheet": {"about": "In the same cells and methods, the sheet with no defect was searched for a pair of holes or of electrons that traps itself, from joined atoms and broken bonds, and in HSE06 for a single carrier, from a few distortions. A positive depth means that they are lower trapped than in the band, and a negative one that the state is metastable. No barrier to trapping was calculated, and none of this was checked against a measurement.", "states": [{"carriers": "two holes", "structure_in_HSE06": "Of the host's atoms, these have drawn together: S–S from 3.66 to 2.11 Å. Of the host's atoms, these have drawn apart: S–Sn from 2.56 to 3.73 Å and S–Sn from 2.56 to 3.74 Å. The sheet bends by 0.2 Å across the cell.", "transition": "(+2/0)", "above_the_valence_band_eV": {"HSE06": 0.08, "screened hybrid": 0.51, "r²SCAN+rVV10": -0.37}}]}, "formation_energy_eV_per_formula_unit": {"HSE06": -1.36, "r²SCAN+rVV10": -1.38, "rev-vdW-DF2": -1.11}}, "formation_energy_when_neutral_eV": {"from black P and α-S": {"HSE06": 3.05, "r²SCAN+rVV10": 3.28, "rev-vdW-DF2": 2.78}, "on the two limits": "They are lower bounds, since a guest's own compounds with the host's elements may form first, which can raise them by several eV.", "Sn-rich, with P from black P": {"HSE06": 1.69, "r²SCAN+rVV10": 1.9, "rev-vdW-DF2": 1.67}, "S-rich, with P from black P": {"HSE06": 3.05, "r²SCAN+rVV10": 3.28, "rev-vdW-DF2": 2.78}}, "energy_to_part_it_into_its_two_neutral_defects_eV": {"HSE06": 1.19, "r²SCAN+rVV10": 1.21, "rev-vdW-DF2": 1.04}, "charge_with_the_Fermi_level_at_mid_gap": {"HSE06": "+1", "screened hybrid": "+1", "r²SCAN+rVV10": "+1", "rev-vdW-DF2": "+1"}, "charges_stable_within_the_gap": {"HSE06": [1, 0, -1], "screened hybrid": [1, 0, -1]}, "charge_transition_levels": [{"transition": "(+2/+1)", "from_the_vacuum_eV": {"HSE06": -7.68, "screened hybrid": -7.73, "r²SCAN+rVV10": -7.67, "rev-vdW-DF2": -7.67, "r²SCAN+rVV10 with spin–orbit coupling": -7.67}, "above_the_valence_band_eV": {"HSE06": -0.24, "screened hybrid": 0.3, "r²SCAN+rVV10": -0.56, "rev-vdW-DF2": -0.72, "r²SCAN+rVV10 with spin–orbit coupling": -0.56}, "below_the_conduction_band_eV": {"HSE06": 2.76, "screened hybrid": 3.29, "r²SCAN+rVV10": 2.51, "rev-vdW-DF2": 2.21, "r²SCAN+rVV10 with spin–orbit coupling": 2.51}, "notes_on_the_results": {"caution": ["In HSE06 and the screened hybrid the perfect sheet's own level for trapped holes is deeper than this one or within 0.2 eV of it, so in this step the defect holds them little better, if at all."]}}, {"transition": "(+1/0)", "from_the_vacuum_eV": {"HSE06": -5.62, "screened hybrid": -5.73, "r²SCAN+rVV10": -5.74, "rev-vdW-DF2": -5.86, "r²SCAN+rVV10 with spin–orbit coupling": -5.74}, "above_the_valence_band_eV": {"HSE06": 1.83, "screened hybrid": 2.3, "r²SCAN+rVV10": 1.37, "rev-vdW-DF2": 1.08, "r²SCAN+rVV10 with spin–orbit coupling": 1.37}, "below_the_conduction_band_eV": {"HSE06": 0.7, "screened hybrid": 1.29, "r²SCAN+rVV10": 0.58, "rev-vdW-DF2": 0.4, "r²SCAN+rVV10 with spin–orbit coupling": 0.58}}, {"transition": "(0/-1)", "from_the_vacuum_eV": {"HSE06": -5.37, "screened hybrid": -5.39, "r²SCAN+rVV10": -5.35, "rev-vdW-DF2": -5.54, "r²SCAN+rVV10 with spin–orbit coupling": -5.35}, "above_the_valence_band_eV": {"HSE06": 2.07, "screened hybrid": 2.63, "r²SCAN+rVV10": 1.76, "rev-vdW-DF2": 1.4, "r²SCAN+rVV10 with spin–orbit coupling": 1.76}, "below_the_conduction_band_eV": {"HSE06": 0.45, "screened hybrid": 0.95, "r²SCAN+rVV10": 0.19, "rev-vdW-DF2": 0.08, "r²SCAN+rVV10 with spin–orbit coupling": 0.2}}], "agreement_of_the_methods": "HSE06, r²SCAN+rVV10 and rev-vdW-DF2 agree on the sign of the formation energy from the elements, and span 0.50 eV, or 15% of the largest. HSE06, screened hybrid, r²SCAN+rVV10 and rev-vdW-DF2 agree on its charge at mid-gap. From the vacuum, the 4 functionals' (+2/+1) levels span 0.06 eV, or 2% of HSE06's gap. From the vacuum, the 4 functionals' (+1/0) levels span 0.24 eV, or 10% of HSE06's gap. From the vacuum, the 4 functionals' (0/-1) levels span 0.19 eV, or 8% of HSE06's gap.", "states": [{"charge": 2, "method": "HSE06", "net_spin_μB": 1, "structure": "One P lies 0.20 Å inwards and 0.05 Å sideways from a site of S, with 3 Sn at 2.50 (×2) and 2.70 Å. A site of S is empty, and around it Sn–Sn is 4.06, 4.08 and 4.13 Å, against 3.66 Å in the perfect sheet. The two sites are 3.59 Å apart. The sheet bends by 0.2 Å across the cell.", "largest_moments_μB": ["P 0.60", "S 0.16", "S 0.12"], "Bader_charges_e": ["P -0.47"], "one_electron_levels_in_the_gap_eV": {"HSE06": ["1.32: down, empty, 50% on P, 39% on S, 11% on Sn"], "r²SCAN+rVV10 with spin–orbit coupling": ["0.70: empty", "1.81: empty"]}, "charge_correction_eV": 2.42, "nearest_atoms": ["P -0.89 0.52 1.38", "Sn 0.97 1.83 0.36", "Sn -1.12 -1.73 0.30", "Sn -2.89 1.66 -0.03", "Sn 2.96 -1.71 0.45", "S -0.88 2.62 -1.30", "S -2.74 -0.54 -1.34", "S 2.66 2.55 -1.28", "S -0.88 -3.58 -1.31", "S 4.47 -0.57 -1.23", "S 2.74 -3.58 -1.24", "S 0.92 -2.62 1.60", "S 2.76 0.51 1.63", "S -2.81 3.72 1.47", "S -4.64 0.56 1.46", "S -2.90 -2.71 1.63", "S 0.90 3.87 1.66"]}, {"charge": 1, "method": "HSE06", "net_spin_μB": 0, "structure": "One P lies 0.05 Å sideways from a site of S, with 3 Sn at 2.50 (×2) and 2.59 Å. A site of S is empty, and around it Sn–Sn is 3.98 and 4.11 (×2) Å, against 3.66 Å in the perfect sheet. The two sites are 3.59 Å apart. The sheet bends by 0.2 Å across the cell.", "Bader_charges_e": ["P -0.61"], "one_electron_levels_in_the_gap_eV": {"HSE06": ["0.03: filled, 75% on S, 16% on P, 9% on Sn", "0.26: filled, 56% on S, 35% on P, 10% on Sn"], "r²SCAN+rVV10 with spin–orbit coupling": ["0.25 (×2): filled"]}, "charge_correction_eV": 0.61, "nearest_atoms": ["P -0.89 0.52 1.53", "Sn -1.15 -1.63 0.28", "Sn 0.84 1.81 0.28", "Sn -2.74 1.58 0.05", "Sn 2.95 -1.70 0.47", "S 2.64 2.54 -1.29", "S -0.89 -3.55 -1.29", "S 2.74 -3.57 -1.24", "S 4.47 -0.59 -1.24", "S -2.80 -0.57 -1.41", "S -0.90 2.70 -1.41", "S 2.74 0.52 1.60", "S 0.92 -2.63 1.59", "S -4.64 0.52 1.48", "S -2.77 3.76 1.48", "S 0.89 3.86 1.60", "S -2.90 -2.70 1.61"]}, {"charge": 0, "method": "HSE06", "net_spin_μB": 1, "structure": "One P lies 0.07 Å sideways from a site of S, with 3 Sn at 2.51 (×2) and 2.59 Å. A site of S is empty, and around it Sn–Sn is 3.84 (×2) and 3.99 Å, against 3.66 Å in the perfect sheet. The two sites are 3.59 Å apart. The sheet bends by 0.2 Å across the cell.", "largest_moments_μB": ["Sn 0.32", "S 0.16", "S 0.16", "S 0.12", "S 0.12"], "Bader_charges_e": ["P -0.64"], "one_electron_levels_in_the_gap_eV": {"HSE06": ["0.10: up, filled, 79% on S, 11% on P, 9% on Sn", "0.15: up, filled, 74% on S, 16% on P, 10% on Sn", "0.32: up, filled, 52% on S, 39% on P, 10% on Sn", "1.35: up, filled, 62% on S, 37% on Sn", "0.13: down, filled, 80% on S, 11% on P, 9% on Sn", "0.17: down, filled, 74% on S, 17% on P, 10% on Sn", "0.32: down, filled, 51% on S, 39% on P, 10% on Sn", "2.38: down, empty, 63% on S, 36% on Sn"], "r²SCAN+rVV10 with spin–orbit coupling": ["0.11 (×3): filled", "0.14: filled", "0.30 (×2): filled", "1.20: filled", "1.81: empty"]}, "nearest_atoms": ["P -0.88 0.51 1.66", "Sn -2.70 1.56 0.15", "Sn -1.10 -1.67 0.45", "Sn 0.90 1.78 0.44", "Sn 2.73 -1.58 0.13", "S -2.74 -0.58 -1.29", "S -0.87 2.66 -1.30", "S 2.61 2.57 -1.26", "S -0.93 -3.55 -1.25", "S 2.69 -3.73 -1.39", "S 4.57 -0.46 -1.40", "S 2.81 0.60 1.65", "S 0.88 -2.73 1.66", "S -4.65 0.52 1.55", "S -2.77 3.77 1.55", "S 0.90 3.90 1.66", "S -2.93 -2.73 1.67"], "next_states_found": [{"higher_by_eV": {"HSE06": 0.26}, "net_spin_μB": 1, "structure": "One P lies 0.05 Å sideways from a site of S, with 3 Sn at 2.51 (×2) and 2.60 Å. A site of S is empty, and around it Sn–Sn is 3.96 and 4.06 (×2) Å, against 3.66 Å in the perfect sheet. The two sites are 3.59 Å apart. The sheet bends by 0.2 Å across the cell."}]}, {"charge": -1, "method": "HSE06", "net_spin_μB": 0, "structure": "One P lies 0.08 Å outwards and 0.09 Å sideways from a site of S, with 3 Sn at 2.52 (×2) and 2.58 Å. A site of S is empty, and around it Sn–Sn is 3.68 (×2) and 4.00 Å, against 3.66 Å in the perfect sheet. The two sites are 3.59 Å apart. The sheet bends by 0.2 Å across the cell.", "Bader_charges_e": ["P -0.67"], "one_electron_levels_in_the_gap_eV": {"HSE06": ["0.13: filled, 91% on S, 7% on Sn", "0.23: filled, 79% on S, 12% on P, 9% on Sn", "0.27: filled, 76% on S, 14% on P, 10% on Sn", "0.38: filled, 49% on S, 42% on P, 10% on Sn", "1.10: filled, 66% on S, 33% on Sn"], "r²SCAN+rVV10 with spin–orbit coupling": ["0.14 (×2): filled", "0.23 (×4): filled", "0.36 (×2): filled", "1.05 (×2): filled"]}, "charge_correction_eV": 0.58, "nearest_atoms": ["P -0.88 0.51 1.71", "Sn 2.53 -1.46 -0.30", "Sn -2.68 1.55 0.19", "Sn -1.05 -1.71 0.52", "Sn 0.96 1.76 0.52", "S -0.86 2.65 -1.25", "S -2.73 -0.58 -1.25", "S -0.97 -3.54 -1.26", "S 2.58 2.61 -1.26", "S -2.78 3.77 1.59", "S -4.65 0.52 1.59", "S 0.87 -2.81 1.65", "S 2.87 0.65 1.65", "S 2.64 -3.88 -1.57", "S 4.68 -0.34 -1.57", "S 0.90 3.93 1.69", "S -2.95 -2.74 1.69"]}], "run_times": ["r²SCAN+rVV10 single point in our DFT code (36 atoms): 12 s on 4 vCPUs (AMD EPYC).", "r²SCAN+rVV10 rough relaxations of the search, up to eight in turn, in our DFT code, 12 runs (35 atoms): 41 to 905 s each on 4 vCPUs (AMD EPYC 9755).", "relaxations with a learned potential, and not DFT (35 atoms): 10 s on one shared H100.", "r²SCAN+rVV10 single point in our DFT code, 6 runs (107 to 108 atoms): 27 to 150 s each on 16 vCPUs (AMD EPYC, AMD EPYC 9755).", "r²SCAN+rVV10 relaxation in our DFT code, 6 runs (107 atoms): 150 to 487 s each on 16 vCPUs (AMD EPYC 9755).", "HSE06 single point in our DFT code (108 atoms): 14 s on one H100.", "HSE06 relaxation in our DFT code, 10 runs (107 atoms): 11 to 23 s each on one H100.", "HSE06 search for a lower electronic state in our DFT code, 4 runs (107 atoms): 24 to 32 s each on one H100.", "r²SCAN+rVV10 search for a lower electronic state in our DFT code, 4 runs (107 atoms): 133 to 350 s each on 16 vCPUs (AMD EPYC 9755, Intel Xeon 6975P-C).", "screened hybrid single point in our DFT code (108 atoms): 26 s on one H200.", "screened hybrid single point with a search for a lower electronic state in our DFT code, 4 runs (107 atoms): 33 to 72 s each on one H100.", "rev-vdW-DF2 single point in our DFT code (108 atoms): 23 s on 16 vCPUs (AMD EPYC).", "rev-vdW-DF2 relaxation with a search for a lower electronic state in our DFT code, 4 runs (107 atoms): 115 to 328 s each on 16 vCPUs (AMD EPYC 9755).", "r²SCAN+rVV10 spin–orbit single point in our DFT code (108 atoms): 13 s on one H200.", "r²SCAN+rVV10 spin–orbit single point with a search for a lower electronic state in our DFT code, 4 runs (107 atoms): 11 to 30 s each on one H100."]}